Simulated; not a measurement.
{"formula": "InGeF5", "space_group": "Immm", "property": "band gap", "method": {"name": "HSE06, without phonons or spin–orbit coupling, but for the values that name the coupling", "program": "dft", "known_error": "In our tests on ten ionic halides to which it gave 4 to 6 eV, HSE06 was 1.1 to 2.6 eV narrower than the measured band gap."}, "notes": ["HSE06's band edges were sought on its k-mesh, at points where the ground state's bands lie at or near their edges, and where its own levels pointed to a narrower gap. So a place that symmetry doesn't fix is usually taken from those bands, and is only rough.", "Coordinates of k are in the reciprocal axes of the conventional cell."], "structure": {"cell": {"a": 4.098, "b": 6.768, "c": 8.292}, "sites": [["In", "2a", 0, 0, 0], ["Ge", "2c", 0.5, 0.5, 0], ["F", "2b", 0, 0.5, 0.5], ["F", "4g", 0, 0.307, 0], ["F", "4i", 0, 0, 0.2502]], "relaxed_in": "r²SCAN", "starting_structure": "a guess, made by putting other elements into a known structure and scaling its cell"}, "values": {"band_gap_eV": 4.04, "gap_type": "indirect", "valence_top_at": "zone-boundary point k = (0.5, 0.5, 0)", "conduction_bottom_at": "zone-boundary point k = (0, 0.5, 0.5)", "least_direct_gap_eV": 5.18, "least_direct_gap_at": "near k = (0, 0.65, 0)", "band_gap_with_spin_orbit_eV": 4.04}, "ground_state": {"method": "r²SCAN", "program": "dft", "energy_above_hull_meV_per_atom": 145, "band_gap_eV": 3.08, "magnetic_order": "none"}, "notes_on_the_results": {"notes": ["Spin–orbit coupling doesn't change the gap in r²SCAN on this structure, and so is taken not to change HSE06's."]}, "run_times": {"this_property": ["HSE06 single point with band energies (7 atoms, 45 k-points, bands at 6 k-points): 9 s on 16 vCPUs (AMD EPYC).", "r²SCAN+SOC single point with band energies (7 atoms, 96 k-points, with a search for the band edges over many further k-points): 6 s on 16 vCPUs (AMD EPYC).", "Together these used 4.0 vCPU-minutes.", "Of these, the runs added for a study of the band edges with spin–orbit coupling (methods run: r²SCAN+SOC) used 96 vCPU-seconds.", "A calculation may also rest on runs that weren't added for it."]}}